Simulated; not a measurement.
{"formula": "NpHO", "space_group": "R-3m", "property": "altermagnetism and spin splitting", "method": {"name": "r²SCAN", "program": "dft", "known_error": "Its classing of a given order agreed with a second analysis for all 137 antiferromagnets in our tests, so it is as sure as the calculated order and structure."}, "notes": ["These values belong to the calculated collinear order, which may well not be the real one, and another order would have others.", "The values leave out spin–orbit coupling.", "The remaining notes are on the crystal's structure and ground state.", "A partly filled 5f shell has several states in r²SCAN, and a calculation can end in one that is up to 0.1 eV per atom above the lowest, with another gap and another ranking of the magnetic orders.", "The moments on neptunium are the spins alone, without the orbital moment, which opposes the spin and is usually as large or larger. The real moments on neptunium, and their order, may be quite different, or they may vanish.", "r²SCAN puts the filled 5f levels of neptunium too high and the empty ones too low, so the real gap may be much wider than r²SCAN's.", "With spin–orbit coupling a gap in r²SCAN is usually too narrow, so it needn't be nearer the real one than the gap without.", "r²SCAN can choose the wrong magnetic order, or give one to a crystal that really has none."], "caution": "The crystal's structure or ground state is in some doubt; see the notes after the results.", "structure": {"cell": {"a": 3.898, "c": 19.152}, "sites": [["Np", "6c", 0, 0, 0.2458], ["O", "6c", 0, 0, 0.1207], ["H", "6c", 0, 0, 0.3697]], "relaxed_in": "r²SCAN", "starting_structure": "a calculated one, made by putting other elements into a structure from the Materials Project or the Crystallography Open Database and relaxing it with the learned potential PET-OMat"}, "values": {"is_altermagnet": false, "largest_spin_moment_within_a_sphere_μB": 3.22}, "ground_state": {"method": "r²SCAN", "program": "dft", "energy_above_hull_meV_per_atom": 0, "magnetic_order": "antiferromagnetic"}, "notes_on_the_results": {"notes": ["In the calculated order, spins are opposed in 1/3 of the Np–Np pairs at 3.78 Å and in 2/3 at 3.90 Å. The real crystal's pattern can be another.", "It isn't an altermagnet, since a translation takes one spin's atoms to the other's, which makes the two spins' bands the same at every k-point. None of the orders that were searched is one.", "The remaining notes are on the crystal's structure and ground state.", "In its magnetic order, a distortion strains the crystal by up to 0.6% and shifts atoms by up to 0.05 Å, which is averaged out in the structure that is given."]}}